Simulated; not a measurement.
{"material": "amorphous B₄₈N₄₀Si₁₂ at 2.225 g/cm³", "family": "covalent amorphous films", "design": {"base": "B", "second": "N", "second_percent": 40, "third": "Si", "third_percent": 12, "fourth": null, "fourth_percent": 0, "packing": 71}, "nominal_atomic_percent": {"B": 48.0, "N": 40.0, "Si": 12.0}, "method": "One cell of this glass, which learned potentials quenched from the melt and DFT then relaxed. One cell's values scatter about the glass's. Springs hindered gas molecules from forming while it was hot, and where there is Si they also hinder any O from bonding to C or H. The density is an input. So fast a quench leaves far more dangling bonds than a real film has, and the composition may really crystallise or unmix. VASP then calculated the cells in r²SCAN+rVV10 at one k-point, without spin. A cell counts as relaxed if no force is over 0.15 eV/Å. A learned potential proposes how the ions follow a strain or a field, and directions in which it slides are pinned. That can leave one cell's modulus a fifth too high. The moduli are Voigt's averages, an upper bound. Neighbours are counted within 0.4 Å of the sum of their covalent radii but not across four-membered rings, and their means are over the atoms other than hydrogen. The mean bond length averages each kind of bond's median, and leaves out bonds to hydrogen. The formation energy is from the elements' crystals and molecules, whose runs had their own cutoff and k-meshes, with no correction. The electrons' responses are plain r²SCAN's. The spectrum is of independent electrons on a finer mesh, with the empty bands raised by HSE06's shift. The index is at 633 nm, from ε∞ in a finite field, with that spectrum's dispersion. A defect's absorption can pull a cell's index below √ε∞.", "check_against_measurements": {"summary": "Against measurements on deposited films, at their measured densities, this method's mean error, and its root-mean-square error in a change, were: Young's modulus 15% high and 31% (9 cases, and 4 with no value); index 31% high and 76% (10 cases, and 7 with no value); dielectric constant κ 4% low and 23% (13 cases, and 1 with no value). Over amorphous materials of all sorts, they were 1% high and 2% for 50 bond lengths, and 1% high and 13% for 53 coordination numbers. The index did no better than predicting no change. No formation energy or thermal conductivity was compared.", "properties": {"Young's modulus": {"bar": "missed, with an error in a change of 31%, against a bar of 22% and 143% for predicting no change", "least_change_taken_as_resolved": "37%"}, "dielectric constant κ": {"bar": "missed, with an error in a change of 23%, against a bar of 15% and 40% for predicting no change", "least_change_taken_as_resolved": "27%"}, "mean bond length": {"bar": "missed, with an error in a change of 2.7% among films, against a bar of 2% and 22% for predicting no change", "least_change_taken_as_resolved": "4%"}, "mean coordination number": {"bar": "missed, with an error in a change of 13% (15% among films), against a bar of 10% and 69% for predicting no change", "least_change_taken_as_resolved": "17%"}}, "failed": {"refractive index": "an error in a change of 76%, against a bar of 3.5% and 18% for predicting no change"}}, "atoms_in_the_cell": {"B": 48, "N": 40, "Si": 12}, "density_g_per_cm3": 2.225, "youngs_modulus_gpa": 177.128, "mean_coordination": 3.34, "mean_bond_length_angstrom": 1.607, "formation_energy_ev_per_atom": -0.678, "pressure_gpa": 0.926, "bulk_modulus_gpa": 114.632, "shear_modulus_gpa": 71.281, "failures": [], "structure_from_the_learned_potential": {"cubic_cell_side_angstrom": 10.186, "positions_angstrom": {"B": [[1.851, 10.131, 3.754], [2.461, 1.076, 9.529], [2.762, 6.635, 0.945], [5.571, 3.72, 3.334], [3.697, 3.523, 4.634], [8.079, 6.435, 0.114], [1.648, 8.007, 5.124], [6.603, 2.323, 10.129], [8.667, 5.509, 7.965], [6.892, 7.581, 1.933], [1.692, 8.122, 7.651], [2.707, 4.172, 0.971], [4.609, 6.236, 5.616], [0.879, 5.446, 2.038], [4.818, 8.913, 1.887], [9.384, 8.295, 1.029], [6.583, 5.204, 1.678], [4.35, 5.331, 9.761], [0.886, 0.466, 1.347], [9.795, 7.449, 8.861], [2.609, 0.975, 6.16], [8.89, 4.955, 5.561], [8.986, 1.638, 0.706], [5.57, 6.286, 6.897], [3.686, 8.349, 3.333], [7.562, 3.181, 4.524], [6.789, 9.427, 3.394], [4.137, 3.423, 6.35], [6.009, 1.39, 6.639], [4.671, 8.922, 4.596], [7.523, 3.022, 2.159], [0.226, 0.945, 9.005], [0.674, 2.935, 1.762], [9.369, 4.2, 3.264], [1.171, 7.986, 2.511], [4.722, 4.821, 6.933], [3.049, 9.164, 1.646], [7.754, 3.371, 7.053], [5.316, 2.541, 5.461], [3.241, 2.009, 4.069], [9.561, 9.755, 3.235], [1.444, 8.252, 10.093], [5.379, 5.379, 8.428], [5.271, 8.143, 8.041], [8.098, 0.185, 5.057], [6.622, 0.031, 5.674], [10.069, 6.93, 6.48], [0.05, 6.401, 4.068]], "N": [[0.396, 0.149, 4.081], [8.361, 3.186, 3.352], [8.785, 6.477, 9.034], [8.18, 9.782, 3.713], [9.083, 1.109, 9.52], [2.065, 5.439, 1.232], [0.118, 4.224, 2.176], [5.91, 9.571, 4.538], [2.209, 0.249, 2.149], [3.922, 4.087, 0.211], [2.093, 7.992, 1.27], [7.715, 2.219, 1.043], [8.059, 3.805, 5.726], [6.189, 6.383, 2.423], [9.46, 5.22, 4.279], [6.243, 8.879, 2.182], [2.099, 8.509, 3.747], [7.19, 2.09, 7.289], [2.311, 8.325, 8.959], [1.275, 0.605, 10.006], [10.173, 1.655, 1.588], [8.143, 7.534, 1.11], [10.141, 9.136, 2.02], [3.606, 1.59, 9.084], [2.706, 0.843, 4.693], [6.337, 3.882, 2.164], [0.333, 7.635, 7.645], [6.043, 6.8, 8.071], [7.298, 5.299, 0.435], [9.172, 5.832, 6.655], [0.425, 7.247, 5.182], [0.573, 6.652, 2.768], [3.889, 6.607, 0.088], [0.032, 8.136, 10.042], [2.088, 2.971, 1.472], [4.19, 9.261, 0.679], [2.352, 8.271, 6.371], [8.083, 4.234, 8.168], [4.363, 4.436, 3.569], [6.151, 2.859, 4.368]], "Si": [[4.093, 1.632, 7.325], [3.205, 1.797, 2.103], [6.458, 9.658, 7.594], [2.911, 5.0, 5.941], [7.458, 1.208, 8.749], [9.869, 0.735, 5.527], [4.015, 8.191, 9.48], [4.116, 8.175, 6.324], [4.741, 6.23, 3.601], [6.821, 4.194, 9.351], [0.937, 1.417, 7.156], [4.615, 2.421, 0.251]]}}, "structure_relaxed_by_dft": {"cubic_cell_side_angstrom": 10.186, "positions_angstrom": {"B": [[1.865, 10.111, 3.757], [2.452, 1.057, 9.614], [2.758, 6.63, 0.896], [5.592, 3.713, 3.343], [3.699, 3.484, 4.723], [8.077, 6.479, 0.101], [1.635, 8.009, 5.089], [6.593, 2.262, 10.182], [8.615, 5.591, 7.939], [6.874, 7.589, 1.917], [1.681, 8.141, 7.62], [2.709, 4.165, 0.949], [4.627, 6.161, 5.571], [0.878, 5.446, 2.007], [4.778, 8.888, 1.908], [9.374, 8.322, 1.01], [6.602, 5.213, 1.692], [4.4, 5.308, 9.768], [0.889, 0.439, 1.374], [9.772, 7.504, 8.833], [2.609, 0.865, 6.217], [8.869, 4.989, 5.541], [8.988, 1.6, 0.751], [5.621, 6.289, 6.799], [3.689, 8.301, 3.307], [7.6, 3.16, 4.528], [6.765, 9.455, 3.378], [4.283, 3.324, 6.434], [6.149, 1.489, 6.655], [4.623, 8.93, 4.578], [7.545, 3.01, 2.191], [0.219, 0.906, 9.033], [0.674, 2.929, 1.746], [9.383, 4.202, 3.256], [1.172, 7.971, 2.484], [4.902, 4.778, 6.868], [3.044, 9.143, 1.629], [7.801, 3.394, 7.054], [5.408, 2.534, 5.463], [3.216, 1.991, 4.113], [9.564, 9.752, 3.228], [1.427, 8.293, 10.069], [5.379, 5.539, 8.362], [5.208, 8.212, 7.988], [8.082, 0.274, 4.986], [6.553, 0.139, 5.582], [10.046, 6.968, 6.451], [0.037, 6.414, 4.041]], "N": [[0.402, 0.135, 4.08], [8.403, 3.162, 3.365], [8.735, 6.549, 9.004], [8.169, 9.802, 3.694], [9.074, 1.059, 9.56], [2.057, 5.436, 1.182], [0.116, 4.222, 2.158], [5.859, 9.633, 4.522], [2.226, 0.231, 2.165], [3.958, 4.082, 0.213], [2.083, 7.989, 1.235], [7.711, 2.178, 1.089], [8.074, 3.813, 5.729], [6.18, 6.389, 2.396], [9.441, 5.237, 4.258], [6.216, 8.862, 2.199], [2.102, 8.487, 3.721], [7.308, 2.087, 7.31], [2.297, 8.348, 8.933], [1.259, 0.539, 10.029], [10.176, 1.644, 1.614], [8.129, 7.561, 1.098], [10.136, 9.149, 2.007], [3.606, 1.555, 9.157], [2.738, 0.784, 4.737], [6.381, 3.903, 2.185], [0.313, 7.674, 7.614], [5.975, 6.85, 8.023], [7.33, 5.312, 0.44], [9.107, 5.899, 6.627], [0.398, 7.275, 5.149], [0.566, 6.647, 2.74], [3.902, 6.603, 0.04], [0.015, 8.161, 10.023], [2.084, 2.959, 1.436], [4.181, 9.258, 0.672], [2.353, 8.258, 6.337], [8.038, 4.297, 8.168], [4.369, 4.381, 3.607], [6.197, 2.831, 4.343]], "Si": [[4.083, 1.509, 7.424], [3.208, 1.797, 2.129], [6.118, 9.889, 7.675], [2.932, 4.905, 6.221], [7.478, 1.181, 8.794], [9.88, 0.777, 5.501], [3.986, 8.209, 9.457], [4.104, 8.07, 6.27], [4.708, 6.207, 3.57], [6.982, 4.085, 9.484], [0.911, 1.406, 7.18], [4.609, 2.394, 0.287]]}}, "run_times": ["melt and quenches on learned NEPs in LAMMPS, and an anneal on PET-MAD-S 1.6, 6 runs (100 atoms): 3,433 to 5,553 s each on 4 vCPUs (AMD EPYC, Intel Xeon).", "r²SCAN+rVV10 relaxation in VASP, 3 runs (100 atoms): 575 to 985 s each on 16 vCPUs (AMD EPYC).", "r²SCAN response to a field in VASP (100 atoms): 939 s on 16 vCPUs (Intel Xeon).", "r²SCAN response to a field in VASP (again, by damped steps, as the Born charges had missed their sum rule) (100 atoms): 6,498 s on 16 vCPUs (AMD EPYC).", "r²SCAN+rVV10 force constants in VASP (100 atoms): 612 s on 16 vCPUs (AMD EPYC).", "r²SCAN+rVV10 elastic constants in VASP, 3 runs (100 atoms): 717 to 1,080 s each on 16 vCPUs (AMD EPYC, Intel Xeon).", "HSE06 levels in VASP (100 atoms): 83 s on 16 vCPUs (AMD EPYC).", "r²SCAN optical spectrum in VASP (100 atoms): 305 s on 16 vCPUs (Intel Xeon)."]}